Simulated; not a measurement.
{"formula": "K3Ce2AcS6", "space_group": "C2/m", "property": "altermagnetism and spin splitting", "method": {"name": "r²SCAN+rVV10", "program": "dft", "known_error": "Its classing of a given order agreed with a second analysis for all 137 antiferromagnets in our tests, so it is as sure as the calculated order and structure."}, "notes": ["These values belong to the calculated collinear order, which may well not be the real one, and another order would have others.", "The values leave out spin–orbit coupling.", "The remaining notes are on the crystal's structure and ground state.", "r²SCAN leaves the 4f electron of trivalent Ce at the Fermi level, which can make an insulator a metal. A partly filled 4f shell has several states in r²SCAN, and a calculation can end in one that is up to 0.1 eV per atom above the lowest.", "r²SCAN+rVV10 can choose the wrong magnetic order, or give one to a crystal that really has none."], "caution": "The crystal's structure or ground state is in some doubt; see the notes after the results.", "structure": {"cell": {"a": 7.419, "b": 12.852, "c": 7.678, "beta": 108.81}, "sites": [["K", "2a", 0, 0, 0], ["K", "4g", 0, 0.3337, 0], ["Ce", "4h", 0, 0.1667, 0.5], ["Ac", "2d", 0, 0.5, 0.5], ["S", "4i", 0.2276, 0, 0.7132], ["S", "8j", 0.2427, 0.3282, 0.7125]], "relaxed_in": "r²SCAN+rVV10", "starting_structure": "a calculated one from the Alexandria database"}, "values": {"is_altermagnet": false, "largest_spin_moment_within_a_sphere_μB": 1.0}, "ground_state": {"method": "r²SCAN+rVV10", "program": "dft", "energy_above_hull_meV_per_atom": 4, "magnetic_order": "antiferromagnetic", "kind_of_order_is_decided_in_this_method": false}, "notes_on_the_results": {"notes": ["In the calculated order, spins are opposed in all of the Ce–Ce pairs at 4.28 Å. The real crystal's pattern can be another.", "It isn't an altermagnet, since an inversion takes one spin's atoms to the other's, which makes the two spins' bands the same at every k-point. None of the orders that were searched is one.", "The remaining notes are on the crystal's structure and ground state.", "The magnetic order is undecided, since the lowest states are too close to rank with confidence.", "The gap depends on the order: in r²SCAN+rVV10 and on the same k-points, another state, with a net moment of 2.0 μB per formula unit, has a gap that is 0.11 eV narrower.", "Beside the open 4f shell of trivalent Ce, the gap in r²SCAN+rVV10 usually opens at the 4f levels, and one of this size was typically a third of HSE06's in our tests."]}}